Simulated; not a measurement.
{"formula": "CeIn3Cl6", "space_group": "P2_1/c", "property": "magnetic ground state among collinear orders", "method": {"name": "r²SCAN+U (U = 1 eV on Ce)", "program": "dft", "known_error": "On oxides and halides of Ce and uranium we have tested it on only two measured magnets, which are too few to give its error."}, "notes": ["The moments are spins alone, and a site's is that within a sphere whose radius is about 0.4 of its atom's shortest bond.", "This is the lowest state found from seven collinear starts.", "The electrons with a U may settle in several states, and this is the lowest that a search found in this cell. The moment on Ce is the spin alone, without the orbital moment, which opposes the spin and is usually larger.", "In our tests on UO₂, CeO₂ and CeF₃, the gap in r²SCAN+U was about 1 to 3 eV too narrow (against the measured gaps in Chen and Kaltsoyannis, J. Phys. Chem. C 126, 11426, 2022; Lukens et al., Chemical Science, 2023; and Itoh et al., Journal of Luminescence, 2009)."], "caution": "Some of these results are doubtful; see the notes after them.", "structure": {"cell": {"a": 7.308, "b": 8.44, "c": 12.306, "beta": 120.59}, "sites": [["Ce", "2a", 0, 0, 0], ["In", "2d", 0.5, 0, 0.5], ["In", "4e", 0.2984, 0.0733, 0.765], ["Cl", "4e", 0.0808, 0.0709, 0.2407], ["Cl", "4e", 0.2382, 0.726, 0.0837], ["Cl", "4e", 0.3641, 0.1554, 0.0388]], "relaxed_in": "r²SCAN+U (U = 1 eV on Ce)", "starting_structure": "a calculated one from the Alexandria database"}, "values": {"magnetic_order": "ferromagnetic", "kind_of_order_is_decided_in_this_method": false, "net_moment_μB_per_formula_unit": 1.0, "magnetisation_T": 0.036, "site_moments_μB": {"Ce": 0.99}}, "ground_state": {"method": "r²SCAN+U", "program": "dft", "energy_above_hull_meV_per_atom": 41}, "notes_on_the_results": {"notes": ["The magnetic order is undecided, since the lowest states are too close to rank with confidence. One of them has opposed spins and no net moment, and the values are for another. The spins lie 7.3 Å or more apart and hardly couple, so they would be paramagnetic at all but the lowest temperatures."]}}